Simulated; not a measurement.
{"formula": "La2CoO4", "space_group": "Cmce", "property": "altermagnetism and spin splitting", "method": {"name": "r²SCAN+U (U = 2.3 eV on Co)", "program": "dft", "known_error": "Its classing of a given order agreed with a second analysis for all 137 antiferromagnets in our tests, and r²SCAN overstated the largest splitting by 40% in the one metal that we set against photoemission (Yang et al., arXiv:2405.12575)."}, "notes": ["These values belong to the calculated collinear order, which may well not be the real one, and another order would have others.", "In the calculated order, spins are opposed in all of the Co–Co pairs at 3.94 Å and in none at 5.46 Å. The real crystal's pattern can be another.", "A mean splitting is over a k-mesh with points where symmetry allows no splitting, which in our tests made it typically 5% too low, and can hide most of a small one.", "The remaining notes are on the crystal's structure and ground state.", "In our tests on oxides, the gap in r²SCAN with a U missed measured ones by 0.5 eV on average, and was about as often too wide as too narrow.", "r²SCAN+U can choose the wrong magnetic order, or give one to a crystal that really has none."], "structure": {"cell": {"a": 5.465, "b": 12.581, "c": 5.672}, "sites": [["La", "8f", 0, 0.1379, 0.4839], ["Co", "4a", 0, 0, 0], ["O", "8e", 0.25, 0.484, 0.25], ["O", "8f", 0, 0.1814, 0.0653]], "relaxed_in": "r²SCAN+U (U = 2.3 eV on Co)", "starting_structure": "a calculated one from the Open Quantum Materials Database"}, "values": {"is_altermagnet": true, "largest_spin_moment_within_a_sphere_μB": 2.48, "wave_type": "d", "mean_splitting_in_the_top_1_eV_of_filled_states_eV": 0.006, "mean_splitting_in_the_bottom_1_eV_of_empty_states_eV": 0.006, "largest_splitting_in_those_filled_states_eV": 0.043, "is_clearly_below_other_sorts_of_order": false, "best_other_order_less_best_altermagnet_meV_per_magnetic_atom": -0.1}, "measured": ["Measured: ordered moment 2.9 μB (for Co)."], "ground_state": {"method": "r²SCAN+U", "program": "dft", "energy_above_hull_meV_per_atom": 13, "magnetic_order": "antiferromagnetic"}, "notes_on_the_results": {"notes": ["It is an altermagnet, of d-wave type. No translation or inversion takes one spin's atoms to the other's, but a twofold rotation does. So the two spins' bands are split, with a sign that changes across two surfaces through Γ. Of the orders that were searched, the best that isn't an altermagnet lies within 0.5 meV per Co of it, which is too close to rank. That compares the best order of each sort on the structure and k-points of the search's rougher runs, and so leaves out what each gains by relaxing. Some planes of its magnetic atoms lie 6.3 Å apart, and with the spins reversed in every other period across those it would be no altermagnet. With no atom moved, that order lies within 0.5 meV per Co of it, which is too close to rank. The energy that is given for the best other order counts that one too.", "The splittings leave out spin–orbit coupling, and are between each band and the same band of the other spin at its k-point. The largest splitting found in the top 1 eV of the filled states is 0.043 eV, between −0.70 and −0.65 eV from the valence top, at a point near k = (0.33, 0.5, 0.33). Bands are paired in order of energy, which understates a splitting where they cross. Here k is in the reciprocal axes of the conventional cell."]}, "run_times": {"this_property": ["r²SCAN+U single point, 2 runs (spin-polarised): 16 s (14 atoms, 48 k-points) and 27 s (28 atoms, 24 k-points) on 4 vCPUs (AMD EPYC)."]}}